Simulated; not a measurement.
{"formula": "Rb3UPu2S6", "space_group": "C2/m", "property": "relaxed structure and formation energy", "method": {"name": "r²SCAN+rVV10", "program": "dft", "known_error": "On compounds of Pa to Cm in our tests, with or without rVV10, it missed over 50 measured formation enthalpies by 0.07 to 0.08 eV per atom and 147 volumes by 2.2% on average."}, "notes": ["A learned potential took the relaxation's first steps, and DFT finished it. No distortion of lower symmetry was looked for, except any that an order of spins or orbitals brings, so the crystal may be unstable against one.", "The hull is built from a list of measured and predicted phases of these elements, in the same method. Most of those were relaxed by a learned potential and then loosely by DFT, which in a few left the potential's cell as it was.", "In our tests the cohesive energies of Th to Cm missed by up to 1 eV per atom.", "The density takes Pu's mass number as 244.", "A label such as Rb1 counts that element's sites, in the structure's order.", "The formation energy is relative to bcc Rb, α-U, distorted δ-Pu (not its usual form, antiferromagnetic in r²SCAN+rVV10, unlike the real metal) and orthorhombic S₈.", "Our list of phases has no other structure of this formula, so none was compared.", "A partly filled 5f shell has several states in r²SCAN, and a calculation can end in one that is up to 0.1 eV per atom above the lowest, with another gap and another ranking of the magnetic orders.", "The moments on uranium and plutonium are the spins alone, without the orbital moment, which opposes the spin and is usually as large or larger. The real moments on uranium and plutonium, and their order, may be quite different, or they may vanish. With five 5f electrons plutonium's real moment is about 1 μB at most, and with six it is zero, so a larger spin here doesn't mean a larger real moment.", "Uranium and plutonium have no stable isotopes, so this crystal is radioactive.", "r²SCAN+rVV10 can choose the wrong magnetic order, or give one to a crystal that really has none."], "caution": "Some of these results are doubtful; see the notes after them.", "structure": {"cell": {"a": 7.209, "b": 12.461, "c": 7.969, "beta": 107.7}, "sites": [["Rb", "2a", 0, 0, 0], ["Rb", "4g", 0, 0.3327, 0], ["U", "2d", 0, 0.5, 0.5], ["Pu", "4h", 0, 0.1665, 0.5], ["S", "4i", 0.2339, 0, 0.6958], ["S", "8j", 0.2302, 0.3351, 0.6965]], "relaxed_in": "r²SCAN+rVV10", "before_relaxation": {"source": "a calculated one from the Alexandria database", "space_group": "C2/m", "cell": {"a": 7.205, "b": 12.465, "c": 8.021, "beta": 107.4}, "sites": [["Rb", "2a", 0, 0, 0], ["Rb", "4g", 0, 0.3316, 0], ["U", "2d", 0, 0.5, 0.5], ["Pu", "4h", 0, 0.1665, 0.5], ["S", "4i", 0.2384, 0, 0.6911], ["S", "8j", 0.2266, 0.3375, 0.6911]]}}, "values": {"formation_energy_eV_per_atom": -1.896, "energy_above_hull_meV_per_atom": 0, "cohesive_energy_eV_per_atom": 4.76, "band_gap_eV": 0.14, "gap_is_direct": false, "least_direct_gap_eV": 0.17, "density_g_per_cm3": 5.72, "volume_Å3_per_atom": 28.42, "magnetic_order": "ferromagnetic", "kind_of_order_is_decided_in_this_method": false, "net_moment_μB_per_formula_unit": 13.0, "dimensions_of_bonding": 3, "is_polar": false, "nearest_neighbours_Å": {"U–S": 2.8, "Pu–S": 2.83, "Rb–S": 3.32}, "neighbours": {"Rb1": "6 S (4 at 3.32 and 2 at 3.35 Å) [RbS₆ octahedron, angles 77 to 103°]", "Rb2": "6 S (2 at 3.32, 2 at 3.33 and 2 at 3.34 Å) [RbS₆ octahedron, angles 77 to 103°]", "U": "6 S (4 at 2.80 and 2 at 2.82 Å) [US₆ octahedron, angles 86 to 94°]", "Pu": "6 S (2 at 2.83 and 4 at 2.84 Å) [PuS₆ octahedron, angles 84 to 95°]", "S1": "1 U at 2.82 Å, 2 Pu at 2.83 Å and 3 Rb (2 at 3.33 and 1 at 3.35 Å)", "S2": "1 U at 2.80 Å, 2 Pu at 2.84 Å and 3 Rb (2 at 3.32 and 1 at 3.34 Å)"}, "lowest_mixture_of_other_formulas": [{"formula": "Rb4UPu3S8", "space_group": "R-3m", "share_of_atoms": 0.889, "formation_energy_eV_per_atom": -1.91, "structure_is_from": "Alexandria"}, {"formula": "RbUS2", "space_group": "R-3m", "share_of_atoms": 0.111, "formation_energy_eV_per_atom": -1.752, "structure_is_from": "Alexandria"}], "energy_above_that_mixture_meV_per_atom": -4}, "notes_on_the_results": {"notes": ["Through its 6 S, U shares edges with 6 Pu. Through its 6 S, Pu shares edges with 3 U and 3 Pu. That count leaves out Rb.", "The relaxed crystal is itself among the listed phases, one from Alexandria.", "The magnetic order is undecided, since the states that were compared may fill their orbitals differently.", "The band gap is indirect, from the zone-boundary point k = (0.5, 0.5, −0.5) to Γ. Both edges of the gap belong to the majority spin. The least direct gap within one spin lies at Γ. r²SCAN puts the filled 5f levels of uranium and plutonium too high and the empty ones too low, so the real gap may be much wider than r²SCAN's. Here k is in the reciprocal axes of the conventional cell.", "Its bands and formation energy have no values with spin–orbit coupling, since the further runs for that didn't find the crystal's gap again, even without the coupling. In r²SCAN+rVV10 their gaps are 0.09 eV with it and 0.10 eV without it, on their own k-mesh."]}, "run_times": {"relaxation_and_ground_state": ["The learned potential PET-OMat, first guess at the structure, which DFT may not use (12 atoms): 9 s on 4 vCPUs (AMD EPYC).", "r²SCAN+rVV10 single point, 6 runs (12 atoms, spin-polarised): from 2.6 min (32 k-points, light settings) to 17 min (30 k-points) on 4 vCPUs (Intel Xeon), summing to 38 min.", "r²SCAN+rVV10 single point, 14 runs (spin-polarised): from 49 s (24 atoms, 16 k-points, light settings) to 18 min (24 atoms, 90 k-points) on 16 vCPUs (Intel Xeon), summing to 87 min.", "r²SCAN+rVV10 single point, 3 runs (24 atoms, spin-polarised): from 21 min to 44 min (both of those: 72 k-points) on 32 vCPUs (Intel Xeon), summing to 1.7 h.", "r²SCAN+rVV10 relaxation (12 atoms, 135 k-points, spin-polarised, 6 steps): 9.0 min on 16 vCPUs (Intel Xeon).", "r²SCAN+rVV10 relaxation, 3 runs (24 atoms, spin-polarised, 5 steps): from 29 min (32 k-points) to 62 min (72 k-points) on 32 vCPUs (Intel Xeon), summing to 2.4 h.", "r²SCAN+rVV10 single point, with its SCF unconverged (12 atoms, 42 k-points, spin-polarised, light settings): 5.8 min on 4 vCPUs (Intel Xeon).", "r²SCAN+rVV10 relaxation, with its SCF unconverged, 2 runs (24 atoms, spin-polarised): 6.0 min (32 k-points) and 11 min (90 k-points) on 16 vCPUs (Intel Xeon).", "r²SCAN+rVV10 single point with band energies, 3 runs (12 atoms, spin-polarised): from 6.7 min (32 k-points, bands at 17 k-points) to 29 min (180 k-points, bands at 136 k-points) on 16 vCPUs (Intel Xeon), summing to 46 min.", "r²SCAN+rVV10+SOC single point with band energies, with its SCF unconverged, 2 runs (12 atoms, 32 k-points): 17 min (with a search for the band edges over many further k-points) and 23 min (bands at 17 k-points) on 16 vCPUs (Intel Xeon).", "r²SCAN+rVV10+SOC single point with band energies, 2 runs (12 atoms, 32 k-points): 18 min (bands at 17 k-points) and 43 min (with a search for the band edges over many further k-points) on 16 vCPUs (Intel Xeon).", "Together these used 204 vCPU-hours."]}}